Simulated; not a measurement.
{"formula": "Sr2NiCu6Zn", "space_group": "C2/m", "property": "orbital make-up of the electronic states", "method": {"name": "r²SCAN, with Löwdin's projections of the states", "program": "our DFT code", "known_error": "In our tests on 61 crystals, our DFT code and VASP agreed within 0.05 eV on a centre and 1 point on a share nine times in ten, but another choice of orbitals often changes a share by 10 to 60% of itself, and typically moves a centre by 0.1 eV, or by 0.3 for an early metal's d and 0.7 for a metal's p."}, "notes": ["Our DFT code projects the states on free atoms' orbitals, made orthogonal by Löwdin's method, and our own script averages over energy, so counts and shares are approximate.", "A shell's centre is the mean energy of the middle 80% of its filled states, over all its element's atoms, and its marks are the means around their 10% and 90% points. Its count includes its share of the bonds, so a formally empty shell has one too.", "In our tests against measurement (in arXiv:1505.05245 and arXiv:2007.11150), r²SCAN put the d states of Zn and Cd 1.6 to 3.2 eV too high.", "Energies are from the Fermi level, and states are counted down to −12 eV, or −17 for Zn 3d. A shell may have gaps between its marks, so its centre is a mean and needn't be a level. Weight in a distant band can pull a mark far out, and the centre too.", "Densities of states are of both spins, and are converged to about 5%, except beside narrow peaks and in dips. Those at the Fermi level are averaged over about 0.1 eV, so beside a steep edge they take in its tail.", "The empty d shell of Sr is projected on for the shares, and not for the counts.", "The d shell of Sr is wide enough to take in part of the neighbours' states, so its weight at the Fermi level can be too high."], "caution": "Some of these results are doubtful; see the notes after them.", "structure": {"cell": {"a": 11.967, "b": 4.989, "c": 8.265, "beta": 132.57}, "sites": [["Sr", "4i", 0.2612, 0, 0.7055], ["Ni", "2a", 0, 0, 0], ["Cu", "4i", 0.2488, 0, 0.0919], ["Cu", "8j", 0.0327, 0.2466, 0.7837], ["Zn", "2d", 0, 0.5, 0.5]], "relaxed_in": "r²SCAN", "starting_structure": "a calculated one from the Alexandria database"}, "values": {"filled_shells": {"Ni 3d": {"electrons_per_atom": 9.0, "centre_eV": -1.34, "lower_mark_eV": -3.0, "upper_mark_eV": -0.8}, "Cu 3d": {"electrons_per_atom": 9.8, "centre_eV": -3.14, "lower_mark_eV": -4.2, "upper_mark_eV": -2.2}, "Zn 3d": {"electrons_per_atom": 10.0, "centre_eV": -7.53, "lower_mark_eV": -7.8, "upper_mark_eV": -7.2}}, "states_at_the_fermi_level_per_eV_per_atom": 0.45, "mean_states_per_eV_per_atom_in_ranges_from_the_fermi_level": {"−1.5 to 0 eV": 0.8, "−0.3 to 0 eV": 0.41, "0 to 0.3 eV": 0.42, "0 to 1.5 eV": 0.48}, "shares_at_the_fermi_level_percent": {"Sr 4d": 22, "Ni 3d": 16, "Cu 3d": 14, "the rest": 48}, "states_at_the_fermi_level_per_eV_per_atom_of_its_element": {"Sr 4d": 0.49, "Ni 3d": 0.7, "Cu 3d": 0.11, "Zn 3d": 0.008}}, "ground_state": {"method": "r²SCAN", "program": "our DFT code", "energy_above_hull_meV_per_atom": 68, "magnetic_order": "none"}, "notes_on_the_results": {"notes": ["Within 1.5 eV of the Fermi level the density of states, per eV and atom and averaged over about 0.1 eV, is highest (2.10) at −1.10 eV. It stays above half of that from −1.33 to −0.98 eV. Within 1.5 eV of the Fermi level it is lowest (0.34) at −0.35 eV.", "The rest of the states lies in shells that aren't named, such as most elements' outer s, or in no orbital, as between the atoms. At the Fermi level it is so large that the named shells are a poor description. Most metals' empty p shells aren't projected on, so their neighbours' counts and shares take in part of that weight."]}, "run_times": {"this_property": ["Our DFT code, r²SCAN single point with density of states, 2 runs (10 atoms, 8×8×8 k-mesh, 15×15×15 k-mesh for the density of states): 84 to 90 s each on 16 vCPUs (AMD EPYC).", "Of these, the runs added for the analysis of the shells (methods run: r²SCAN) used 24 vCPU-minutes.", "Of these, the runs added for the analysis of the Fermi level (methods run: r²SCAN) used 22 vCPU-minutes.", "A calculation may also rest on runs that weren't added for it."]}}